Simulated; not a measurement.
{"series": "Core levels of the products of the adsorption of O3 on Ge(100)", "what_changes": "how the surface is ended", "about": "These values are gathered from the members' own records, and the series may have further members that aren't given here. A pair of members is compared in the methods that have both. The methods disagree on it if two put it in opposite orders, each by more than any stated margin, and it's otherwise too close to tell if one is within that margin. Signs are counted likewise. A percentage is null where the mean size is within the margin. Agreement between methods doesn't show that they're right.", "quantities": [{"quantity": "O 1s binding energy from the clean face's vacuum level, in eV", "methods_and_checks": ["Plane-wave PAW DFT in VASP 6.6.1, as the difference of total energies with and without a core hole, corrected on a surface for the hole's periodic images. Each functional takes the same structure, which r²SCAN+rVV10 in our DFT code relaxed, mostly from a learned potential's proposal. Each element's binding energies are tied to one measured line, so the functionals' agreement on their size shows little, and it's their changes between members that test them. The runs have a frozen core, and on our test molecules r²SCAN's 2p shifts of Al, Si, P and S were on average 6 to 7% larger than all-electron PySCF's, by up to 0.6 eV, and some metals' were off by as large a share or more. A small shift whose initial- and final-state parts nearly cancel can be off by a larger one. A member with unlike atoms of an element gives the sort that its note names. Unless the quantity names an element, that atom can be of another element from one member to the next, as the one that binds comes first. Outside metals each face has its own zero, its vacuum level, so a change of binding energy between faces includes that of their potentials, and spectra wouldn't show it as it stands. Members can differ in their site and coverage, and their own records have the known errors."], "members": [{"member": "bare Ge(100), with buckled dimers (p(2×2))", "note": "1s of O, bonded to 3 Ge of the surface", "r²SCAN": 535.75, "HSE06": 535.68, "PBEsol": 535.79}, {"member": "Ge(100)-(2×1), with one H on each dimer atom", "note": "1s of O in HO3, bonded to O, and to Ge of the surface; its own record has a doubt. Its energy was slow to settle, probably as electrons drifted into a level that the hole pulls down, so every functional's value may include some or all of that transfer. Its values, but for PBEsol's, are from a second start, which stops sooner, with less transfer of electrons, and where a transfer is real the first may be the better.", "r²SCAN": 536.51, "HSE06": 536.56, "PBEsol": 536.54}, {"member": "Ge(100)-(2×1), with one OH and one H on each dimer, and every OH on the same side of the row", "note": "1s of O, bonded to 2 Ge of the surface", "r²SCAN": 535.03, "HSE06": 535.02, "PBEsol": 535.09}], "agreement": {"margin": 0.1, "all methods": {"on_each_member's_sign": {"agree": 3, "disagree": 0}, "on_each_pair's_order": {"agree": 3, "disagree": 0}}, "HSE06 against r²SCAN": {"on_each_member's_sign": {"agree": 3, "disagree": 0}, "on_each_pair's_order": {"agree": 3, "disagree": 0}, "mean_difference": -0.01, "mean_absolute_difference_as_percent_of_the_mean_size": 0.0, "mean_absolute_difference_in_changes_between_members_as_percent_of_their_mean_size": 8.1}, "PBEsol against r²SCAN": {"on_each_member's_sign": {"agree": 3, "disagree": 0}, "on_each_pair's_order": {"agree": 3, "disagree": 0}, "mean_difference": 0.0433, "mean_absolute_difference_as_percent_of_the_mean_size": 0.0, "mean_absolute_difference_in_changes_between_members_as_percent_of_their_mean_size": 2.0}}}, {"quantity": "shift from free O3's O bonded to O, in eV", "methods_and_checks": ["Plane-wave PAW DFT in VASP 6.6.1, as the difference of total energies with and without a core hole, corrected on a surface for the hole's periodic images. Each functional takes the same structure, which r²SCAN+rVV10 in our DFT code relaxed, mostly from a learned potential's proposal. Each element's binding energies are tied to one measured line, so the functionals' agreement on their size shows little, and it's their changes between members that test them. The runs have a frozen core, and on our test molecules r²SCAN's 2p shifts of Al, Si, P and S were on average 6 to 7% larger than all-electron PySCF's, by up to 0.6 eV, and some metals' were off by as large a share or more. A small shift whose initial- and final-state parts nearly cancel can be off by a larger one. A member with unlike atoms of an element gives the sort that its note names. Unless the quantity names an element, that atom can be of another element from one member to the next, as the one that binds comes first. Outside metals each face has its own zero, its vacuum level, so a change of binding energy between faces includes that of their potentials, and spectra wouldn't show it as it stands. Members can differ in their site and coverage, and their own records have the known errors."], "members": [{"member": "bare Ge(100), with buckled dimers (p(2×2))", "note": "1s of O, bonded to 3 Ge of the surface; counted from free O3's O bonded to O", "r²SCAN": -5.99, "HSE06": -6.08, "PBEsol": -5.98}, {"member": "Ge(100)-(2×1), with one H on each dimer atom", "note": "1s of O in HO3, bonded to O, and to Ge of the surface; counted from free O3's O bonded to O; its own record has a doubt. Its energy was slow to settle, probably as electrons drifted into a level that the hole pulls down, so every functional's value may include some or all of that transfer. Its values, but for PBEsol's, are from a second start, which stops sooner, with less transfer of electrons, and where a transfer is real the first may be the better.", "r²SCAN": -5.24, "HSE06": -5.2, "PBEsol": -5.24}, {"member": "Ge(100)-(2×1), with one OH and one H on each dimer, and every OH on the same side of the row", "note": "1s of O, bonded to 2 Ge of the surface; counted from free O3's O bonded to O", "r²SCAN": -6.72, "HSE06": -6.73, "PBEsol": -6.68}], "agreement": {"margin": 0.1, "all methods": {"on_each_member's_sign": {"agree": 3, "disagree": 0}, "on_each_pair's_order": {"agree": 3, "disagree": 0}}, "HSE06 against r²SCAN": {"on_each_member's_sign": {"agree": 3, "disagree": 0}, "on_each_pair's_order": {"agree": 3, "disagree": 0}, "mean_difference": -0.02, "mean_absolute_difference_as_percent_of_the_mean_size": 0.8, "mean_absolute_difference_in_changes_between_members_as_percent_of_their_mean_size": 8.8}, "PBEsol against r²SCAN": {"on_each_member's_sign": {"agree": 3, "disagree": 0}, "on_each_pair's_order": {"agree": 3, "disagree": 0}, "mean_difference": 0.0167, "mean_absolute_difference_as_percent_of_the_mean_size": 0.3, "mean_absolute_difference_in_changes_between_members_as_percent_of_their_mean_size": 2.7}}}, {"quantity": "shift from the substrate's own line, of a surface atom that the species has changed, in eV", "methods_and_checks": ["Plane-wave PAW DFT in VASP 6.6.1, as the difference of total energies with and without a core hole, corrected on a surface for the hole's periodic images. Each functional takes the same structure, which r²SCAN+rVV10 in our DFT code relaxed, mostly from a learned potential's proposal. Each element's binding energies are tied to one measured line, so the functionals' agreement on their size shows little, and it's their changes between members that test them. The runs have a frozen core, and on our test molecules r²SCAN's 2p shifts of Al, Si, P and S were on average 6 to 7% larger than all-electron PySCF's, by up to 0.6 eV, and some metals' were off by as large a share or more. A small shift whose initial- and final-state parts nearly cancel can be off by a larger one. A member with unlike atoms of an element gives the sort that its note names. Unless the quantity names an element, that atom can be of another element from one member to the next, as the one that binds comes first. Outside metals each face has its own zero, its vacuum level, so a change of binding energy between faces includes that of their potentials, and spectra wouldn't show it as it stands. Members can differ in their site and coverage, and their own records have the known errors."], "members": [{"member": "bare Ge(100), with buckled dimers (p(2×2))", "note": "3d5/2 of surface Ge bonded to 2 Ge, and to 2 O of the species", "r²SCAN": 0.8, "HSE06": 0.85, "PBEsol": 0.72}, {"member": "Ge(100)-(2×1), with one H on each dimer atom", "note": "3d5/2 of surface Ge bonded to 3 Ge, and to O of the species", "r²SCAN": 0.47, "HSE06": 0.51, "PBEsol": 0.41}, {"member": "Ge(100)-(2×1), with one OH and one H on each dimer, and every OH on the same side of the row", "note": "3d5/2 of surface Ge bonded to O and Ge, and to 2 O of the species", "r²SCAN": 1.41, "HSE06": 1.43, "PBEsol": 1.27}], "agreement": {"margin": 0.1, "all methods": {"on_each_member's_sign": {"agree": 3, "disagree": 0}, "on_each_pair's_order": {"agree": 3, "disagree": 0}}, "HSE06 against r²SCAN": {"on_each_member's_sign": {"agree": 3, "disagree": 0}, "on_each_pair's_order": {"agree": 3, "disagree": 0}, "mean_difference": 0.0367, "mean_absolute_difference_as_percent_of_the_mean_size": 4.1, "mean_absolute_difference_in_changes_between_members_as_percent_of_their_mean_size": 3.2}, "PBEsol against r²SCAN": {"on_each_member's_sign": {"agree": 3, "disagree": 0}, "on_each_pair's_order": {"agree": 3, "disagree": 0}, "mean_difference": -0.0933, "mean_absolute_difference_as_percent_of_the_mean_size": 10.4, "mean_absolute_difference_in_changes_between_members_as_percent_of_their_mean_size": 8.5}}}]}